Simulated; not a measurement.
{"formula": "Y3Mg3Pt2Ga", "space_group": "P-62m", "property": "relaxed structure and formation energy", "method": {"name": "r²SCAN", "program": "dft", "known_error": "On alloys and other crystals with few anions or none in our tests, it missed measured formation enthalpies by 0.05 eV per atom and volumes by 1.5% on average. Its competing phases and elements may have used any of our builds. Put on one zero, their energies agreed within 0.13 meV per atom in nine of ten, but about one magnetic run in fifty ended in another state."}, "notes": ["A learned potential took the relaxation's first steps, and DFT finished it. No distortion of lower symmetry was looked for, except any that an order of spins or orbitals brings, so the crystal may be unstable against one.", "The values with spin–orbit coupling rest on a further run, with no atom moved. All the others leave it out.", "The hull is built from a list of measured and predicted phases of these elements, in the same method. Most of those were relaxed by a learned potential and then loosely by DFT, which in a few left the potential's cell as it was.", "In our tests the cohesive energies of 22 transition metals missed by 0.4 eV per atom on average, and a compound carries its elements' errors in proportion.", "The states at the Fermi level are averaged over about 0.1 eV.", "The formation energy is relative to hcp Y (ferromagnetic in r²SCAN, unlike the real metal; the moments lower that metal by about 40 meV per Y atom), hcp Mg, fcc Pt and α-Ga.", "Our list of phases has no other structure of this formula, so none was compared."], "values": {"formation_energy_eV_per_atom": -0.814, "energy_above_hull_meV_per_atom": 58, "cohesive_energy_eV_per_atom": 4.34, "band_gap_eV": 0.0, "states_at_fermi_level_per_eV_per_atom": 0.73, "unenhanced_sommerfeld_coefficient_mJ_per_K2_per_mol_of_atoms": 1.72, "density_g_per_cm3": 6.82, "volume_Å3_per_atom": 21.63, "magnetic_order": "none", "formation_energy_with_spin_orbit_eV_per_atom": -0.806, "band_gap_with_spin_orbit_eV": 0.0, "states_at_fermi_level_with_spin_orbit_per_eV_per_atom": 0.7, "dimensions_of_bonding": 3, "is_polar": false, "nearest_neighbours_Å": {"Mg–Ga": 2.76, "Mg–Pt": 2.83, "Y–Pt": 3.02}, "neighbours": {"Y": "4 Pt at 3.02 Å, 1 Ga at 3.09 Å and 6 Mg (2 at 3.21 and 4 at 3.39 Å)", "Mg": "2 Ga at 2.76 Å, 2 Pt at 2.83 Å, 2 Mg at 3.18 Å and 6 Y (2 at 3.21 and 4 at 3.39 Å)", "Pt": "3 Mg at 2.83 Å and 6 Y at 3.02 Å", "Ga": "6 Mg at 2.76 Å and 3 Y at 3.09 Å"}, "shortest_distances_of_other_pairs_Å": {"Y–Y": 3.85}, "lowest_mixture_of_other_formulas": [{"formula": "YMgPt", "space_group": "Pnma", "share_of_atoms": 0.5, "formation_energy_eV_per_atom": -1.016, "structure_is_from": "our own calculations"}, {"formula": "Y3Mg3PtGa2", "space_group": "P-62m", "share_of_atoms": 0.5, "formation_energy_eV_per_atom": -0.728, "structure_is_from": "OQMD"}], "energy_above_that_mixture_meV_per_atom": 58}, "structure": {"cell": {"a": 7.397, "c": 4.107}, "sites": [["Y", "3f", 0.4177, 0, 0], ["Mg", "3g", 0.7517, 0, 0.5], ["Pt", "2d", "1/3", "2/3", 0.5], ["Ga", "1a", 0, 0, 0]], "relaxed_in": "r²SCAN", "before_relaxation": {"source": "a calculated one from the Open Quantum Materials Database", "space_group": "P-62m", "cell": {"a": 7.434, "c": 4.12}, "sites": [["Y", "3f", 0.4153, 0, 0], ["Mg", "3g", 0.7499, 0, 0.5], ["Pt", "2d", "1/3", "2/3", 0.5], ["Ga", "1a", 0, 0, 0]]}}, "notes_on_the_results": {"notes": ["No lower state came from starting with parallel or opposed spins."]}, "run_times": {"relaxation_and_ground_state": ["The learned potential PET-MAD, first guess at the structure, which DFT may not use (9 atoms): 12 s on 4 vCPUs (AMD EPYC).", "r²SCAN single point, 10 runs (9 atoms): from 10 s (225 k-points, light settings) to 24 s (225 k-points, spin-polarised, light settings) on 4 vCPUs (AMD EPYC), summing to 2.4 min.", "r²SCAN single point, 4 runs (18 atoms, spin-polarised, light settings): from 12 s (5×5×5 k-mesh) to 26 s (180 k-points) on 16 vCPUs (AMD EPYC), summing to 73 s.", "r²SCAN relaxation (9 atoms, 225 k-points, 4 steps): 13 s on 4 vCPUs (AMD EPYC).", "r²SCAN relaxation (9 atoms, 588 k-points, 5 steps): 15 s on 16 vCPUs (AMD EPYC).", "r²SCAN single point with band energies (9 atoms, 270 k-points, bands at 120 k-points): 11 s on 16 vCPUs (AMD EPYC).", "r²SCAN single point with density of states (9 atoms, 112 k-points, 896-point k-mesh for the density of states): 13 s on 4 vCPUs (AMD EPYC).", "r²SCAN+SOC single point with density of states (9 atoms, 112 k-points, 896-point k-mesh for the density of states): 18 s on 16 vCPUs (AMD EPYC).", "Together these used 43 vCPU-minutes."]}}